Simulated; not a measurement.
{"formula": "C14H14O2S2", "space_group": "P-1", "property": "band gap", "method": {"name": "HSE06, without phonons or spin–orbit coupling, but for the values that name the coupling", "program": "dft", "known_error": ""}, "notes": ["Coordinates of k are in the reciprocal axes of the conventional cell."], "structure": {"cell": {"a": 5.031, "b": 8.222, "c": 8.184, "alpha": 106.42, "beta": 99.8, "gamma": 101.07}, "sites": [["C", "2i", -0.0066, 0.2624, 0.3043], ["C", "2i", 0.0137, 0.9156, 0.2176], ["C", "2i", 0.0979, 0.6401, 0.7929], ["C", "2i", 0.26, 0.3659, 0.4178], ["C", "2i", 0.351, 0.6742, 0.9306], ["C", "2i", 0.3095, 0.5238, 0.3788], ["C", "2i", 0.4556, 0.3388, 0.5438], ["H", "2i", 0.0214, 0.9085, 0.0835], ["H", "2i", 0.0862, 0.2135, 0.78], ["H", "2i", 0.2234, 0.9578, 0.3017], ["H", "2i", 0.2957, 0.6572, 1.0494], ["H", "2i", 0.4737, 0.8082, -0.0388], ["H", "2i", 0.4261, 0.2186, 0.5764], ["H", "2i", 0.4784, 0.584, 0.8883], ["O", "2i", 0.0903, 0.5196, 0.251], ["S", "2i", 0.1969, 0.9395, 0.6986]], "relaxed_in": "r²SCAN+rVV10", "starting_structure": "a measured one from the Crystallography Open Database"}, "values": {"band_gap_eV": 3.74, "gap_type": "indirect", "valence_top_at": "zone-boundary point k = (0, 0.5, 0)", "conduction_bottom_at": "zone-boundary point k = (−0.5, 0.5, 0.5)", "least_direct_gap_eV": 3.79, "least_direct_gap_at": "zone-boundary point k = (0, 0.5, 0)", "band_gap_with_spin_orbit_eV": 3.74}, "ground_state": {"method": "r²SCAN+rVV10", "program": "dft", "energy_above_hull_meV_per_atom": 174, "band_gap_eV": 3.03, "magnetic_order": "none"}, "notes_on_the_results": {"notes": ["Spin–orbit coupling doesn't change the gap in r²SCAN on this structure, and so is taken not to change HSE06's.", "The remaining notes are on the crystal's structure and ground state.", "Its volume ends 7% smaller than in the measured structure from which it began. The calculation leaves out thermal and zero-point expansion."]}, "run_times": {"this_property": ["HSE06 single point with band energies (32 atoms, 24 k-points, bands at 4 k-points): 15 s on 16 vCPUs (AMD EPYC).", "r²SCAN single point, 2 runs (32 atoms): 6 s (45 k-points) and 11 s (140 k-points) on 16 vCPUs (AMD EPYC).", "r²SCAN single point with band energies, 3 runs (32 atoms, 45 k-points): from 6 s (bands at 30 k-points) to 10 s (bands at 150 k-points) on 16 vCPUs (AMD EPYC), summing to 24 s.", "r²SCAN+SOC single point with band energies (32 atoms, 45 k-points, with a search for the band edges over many further k-points): 14 s on 16 vCPUs (AMD EPYC).", "Together these used 19 vCPU-minutes.", "Of these, the runs added for a study of the band edges with spin–orbit coupling (methods run: r²SCAN, r²SCAN+SOC) used 15 vCPU-minutes.", "A calculation may also rest on runs that weren't added for it."]}}